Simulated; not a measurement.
{"material": "Si₀.₂₈₁₂₅Ge₀.₇₁₈₇₅/Si₀.₅Ge₀.₅ on Si₀.₅Ge₀.₅(001)", "family": "junctions of silicon, germanium and tin", "design": {"substrate": "Si0.5Ge0.5", "face": "001", "first": "Si0.28125Ge0.71875", "second": "Si0.5Ge0.5"}, "junction": "Si₀.₂₈₁₂₅Ge₀.₇₁₈₇₅/Si₀.₅Ge₀.₅ on Si₀.₅Ge₀.₅(001)", "substrate": "Si0.5Ge0.5", "face": "001", "method": "VASP. Each layer is strained to the substrate's lattice and relaxed in r²SCAN+rVV10. Its band edges are HSE06's, plus the shift that spin–orbit coupling gives the valence edge in r²SCAN. A superlattice of the two, relaxed in r²SCAN, lines them up. An alloy's conduction edge is the centre of its lowest unfolded valley. Its valence edge comes from the centre of its cell's three top levels, split again by the standard three-band formula, with its parents' calculated splitting under this strain and the cell's own strength of spin–orbit coupling.", "check_against_measurements": {"summary": "Against 19 measured junctions on (001), the barrier for holes missed by 0.10 eV on average, which passed narrowly. Most were measured by only one laboratory each, 17 have pure silicon as one side, and only three differ in tin, by up to 10%. The four barriers for electrons all join silicon to alloys with at most 35% germanium, so those in germanium-rich or tin alloys are unchecked, as are junctions of germanium with its tin alloys, the (110) face and the gaps.", "properties": {"barrier for holes": {"bar": "met", "least_change_taken_as_resolved": "0.2 eV"}, "barrier for electrons": {"bar": "missed, with only four measured junctions against the six needed, though those were 0.05 eV off on average", "least_change_taken_as_resolved": "0.2 eV"}}}, "limits": "The atoms are at rest and the interfaces abrupt. Each layer is taken as coherent and uniform, whether or not it could be grown so. This method's gaps are mostly too small, by up to about 0.3 eV in cubic III–V compounds, 0.5 in cubic II–VI ones and 0.9 in ZnO, so it can close a narrow gap that is really open. Against the centre of the top levels in cells of 256 atoms, in r²SCAN without spin–orbit coupling, an alloy's valence edge was mostly within 0.04 eV, but up to 0.12 too low in alloys of very unlike anions, whose highest, partly localised level lay up to 0.18 above it. The small cell also mixes the valleys, so the conduction edge can lie 0.3 eV above the cell's lowest level, and is then uncertain by about 0.1.", "definition": "A barrier is the step in energy that a carrier meets in passing from the first layer into the second, as the mean of the superlattice's two interfaces. For electrons it is the second layer's conduction edge less the first's, and for holes the first layer's valence edge less the second's.", "barriers_eV": {"HSE06": {"electrons": -0.134, "holes": 0.214}, "HSE06 with spin–orbit coupling": {"electrons": -0.134, "holes": 0.232}}, "alignment_as_calculated": "of type II, with electrons in the second layer and holes in the first, whose edges lie 0.74 eV apart, though its smaller barrier is near enough to zero for the method's error to change the type", "first_layer": {"material": "Si0.28125Ge0.71875", "cell": "one special quasirandom structure of 32 atoms", "unstrained_a_by_Vegards_law_A": 5.589, "mean_strain_in_plane_percent": -0.86, "strain_along_growth_axis_percent": 0.43, "mean_tensile_stress_in_plane_GPa": -1.2, "mean_bond_lengths_A": {"Ge–Ge": 2.432, "Si–Ge": 2.392, "Si–Si": 2.358}, "band_gap_eV": {"HSE06": 0.946, "HSE06 with spin–orbit coupling": 0.87}, "HSE06_valleys_above_conduction_edge_eV": {"Δ": [0.0, 0.0, 0.1], "X": [0.14, 0.1, 0.19], "L": [0.22, 0.23, 0.19, 0.21], "Γ": [0.93]}, "splitting_of_top_two_valence_bands_from_its_parents_under_this_strain_eV": 0.068, "small_cells_own_highest_level_above_the_valence_edge_eV": -0.003, "structure_before_relaxing": {"cell_A": [[7.836, 0.0, 0.0], [0.0, 7.836, 0.0], [0.0, 0.0, 11.269]], "symbols": ["Si", "Si", "Si", "Ge", "Ge", "Si", "Ge", "Ge", "Ge", "Ge", "Ge", "Si", "Ge", "Ge", "Ge", "Si", "Ge", "Si", "Ge", "Ge", "Ge", "Ge", "Ge", "Ge", "Si", "Ge", "Ge", "Ge", "Ge", "Ge", "Ge", "Si"], "positions_A": [[0.0, 0.0, 0.704], [1.959, 0.0, 2.113], [1.959, 1.959, 3.522], [0.0, 1.959, 4.93], [0.0, 0.0, 6.339], [1.959, 0.0, 7.747], [1.959, 1.959, 9.156], [0.0, 1.959, 10.565], [0.0, 3.918, 0.704], [1.959, 3.918, 2.113], [1.959, 5.877, 3.522], [0.0, 5.877, 4.93], [0.0, 3.918, 6.339], [1.959, 3.918, 7.747], [1.959, 5.877, 9.156], [0.0, 5.877, 10.565], [3.918, 0.0, 0.704], [5.877, 0.0, 2.113], [5.877, 1.959, 3.522], [3.918, 1.959, 4.93], [3.918, 0.0, 6.339], [5.877, 0.0, 7.747], [5.877, 1.959, 9.156], [3.918, 1.959, 10.565], [3.918, 3.918, 0.704], [5.877, 3.918, 2.113], [5.877, 5.877, 3.522], [3.918, 5.877, 4.93], [3.918, 3.918, 6.339], [5.877, 3.918, 7.747], [5.877, 5.877, 9.156], [3.918, 5.877, 10.565]]}, "structure_after_relaxing": {"cell_A": [[7.836, 0.0, 0.0], [0.0, 7.836, 0.0], [0.0, 0.0, 11.227]], "symbols": ["Si", "Si", "Si", "Ge", "Ge", "Si", "Ge", "Ge", "Ge", "Ge", "Ge", "Si", "Ge", "Ge", "Ge", "Si", "Ge", "Si", "Ge", "Ge", "Ge", "Ge", "Ge", "Ge", "Si", "Ge", "Ge", "Ge", "Ge", "Ge", "Ge", "Si"], "positions_A": [[0.004, -0.023, 0.729], [1.932, 0.012, 2.1], [1.958, 1.933, 3.464], [0.029, 1.951, 4.878], [0.031, -0.028, 6.315], [1.959, -0.013, 7.73], [1.954, 1.929, 9.11], [0.004, 1.921, 10.552], [0.009, 3.941, 0.679], [1.981, 3.903, 2.1], [1.932, 5.903, 3.498], [0.005, 5.885, 4.9], [0.004, 3.944, 6.28], [1.95, 3.931, 7.73], [1.959, 5.909, 9.162], [0.009, 5.913, 10.557], [3.915, -0.027, 0.735], [5.905, -0.011, 2.079], [5.878, 1.929, 3.468], [3.888, 1.942, 4.877], [3.888, -0.001, 6.339], [5.877, -0.009, 7.725], [5.882, 1.955, 9.132], [3.914, 1.975, 10.551], [3.908, 3.945, 0.687], [5.855, 3.931, 2.077], [5.905, 5.909, 3.503], [3.914, 5.893, 4.9], [3.914, 3.918, 6.303], [5.886, 3.927, 7.724], [5.877, 5.882, 9.185], [3.909, 5.866, 10.557]]}}, "second_layer": {"material": "Si0.5Ge0.5", "cell": "one special quasirandom structure of 32 atoms", "unstrained_a_by_Vegards_law_A": 5.541, "mean_strain_in_plane_percent": 0.0, "strain_along_growth_axis_percent": -0.26, "mean_tensile_stress_in_plane_GPa": 0.2, "mean_bond_lengths_A": {"Ge–Ge": 2.439, "Si–Ge": 2.396, "Si–Si": 2.359}, "band_gap_eV": {"HSE06": 1.027, "HSE06 with spin–orbit coupling": 0.968}, "HSE06_valleys_above_conduction_edge_eV": {"Δ": [0.06, 0.06, 0.0], "X": [0.2, 0.2, 0.13], "L": [0.46, 0.46, 0.46, 0.46], "Γ": [1.49]}, "splitting_of_top_two_valence_bands_from_its_parents_under_this_strain_eV": 0.0, "small_cells_own_highest_level_above_the_valence_edge_eV": 0.003, "structure_before_relaxing": {"cell_A": [[7.836, 0.0, 0.0], [0.0, 7.836, 0.0], [0.0, 0.0, 11.082]], "symbols": ["Ge", "Si", "Ge", "Ge", "Ge", "Ge", "Si", "Ge", "Si", "Si", "Si", "Ge", "Si", "Ge", "Ge", "Ge", "Ge", "Si", "Si", "Si", "Ge", "Ge", "Ge", "Si", "Si", "Si", "Ge", "Si", "Si", "Ge", "Si", "Si"], "positions_A": [[0.0, 0.0, 0.693], [1.959, 0.0, 2.078], [1.959, 1.959, 3.463], [0.0, 1.959, 4.848], [0.0, 0.0, 6.234], [1.959, 0.0, 7.619], [1.959, 1.959, 9.004], [0.0, 1.959, 10.389], [0.0, 3.918, 0.693], [1.959, 3.918, 2.078], [1.959, 5.877, 3.463], [0.0, 5.877, 4.848], [0.0, 3.918, 6.234], [1.959, 3.918, 7.619], [1.959, 5.877, 9.004], [0.0, 5.877, 10.389], [3.918, 0.0, 0.693], [5.877, 0.0, 2.078], [5.877, 1.959, 3.463], [3.918, 1.959, 4.848], [3.918, 0.0, 6.234], [5.877, 0.0, 7.619], [5.877, 1.959, 9.004], [3.918, 1.959, 10.389], [3.918, 3.918, 0.693], [5.877, 3.918, 2.078], [5.877, 5.877, 3.463], [3.918, 5.877, 4.848], [3.918, 3.918, 6.234], [5.877, 3.918, 7.619], [5.877, 5.877, 9.004], [3.918, 5.877, 10.389]]}, "structure_after_relaxing": {"cell_A": [[7.836, 0.0, 0.0], [0.0, 7.836, 0.0], [0.0, 0.0, 11.053]], "symbols": ["Ge", "Si", "Ge", "Ge", "Ge", "Ge", "Si", "Ge", "Si", "Si", "Si", "Ge", "Si", "Ge", "Ge", "Ge", "Ge", "Si", "Si", "Si", "Ge", "Ge", "Ge", "Si", "Si", "Si", "Ge", "Si", "Si", "Ge", "Si", "Si"], "positions_A": [[0.0, -0.0, 0.748], [1.976, -0.028, 2.099], [1.989, 1.974, 3.428], [-0.031, 1.99, 4.814], [-0.0, 0.0, 6.221], [1.977, 0.031, 7.628], [1.989, 1.977, 9.006], [0.031, 1.989, 10.385], [0.0, 3.918, 0.743], [1.973, 3.946, 2.046], [1.99, 5.862, 3.428], [0.031, 5.846, 4.814], [-0.0, 3.918, 6.218], [1.974, 3.888, 7.569], [1.989, 5.86, 9.006], [-0.031, 5.847, 10.385], [3.918, 0.0, 0.689], [5.86, 0.028, 2.099], [5.847, 1.974, 3.428], [3.946, 1.989, 4.813], [3.918, -0.0, 6.162], [5.859, -0.031, 7.628], [5.848, 1.976, 9.006], [3.89, 1.989, 10.383], [3.918, 3.918, 0.689], [5.863, 3.89, 2.046], [5.847, 5.862, 3.428], [3.89, 5.847, 4.813], [3.918, 3.918, 6.164], [5.862, 3.948, 7.569], [5.847, 5.859, 9.006], [3.946, 5.847, 10.383]]}}, "superlattice_before_relaxing": {"cell_A": [[7.836, 0.0, 0.0], [0.0, 7.836, 0.0], [0.0, 0.0, 33.419]], "symbols": ["Si", "Si", "Si", "Ge", "Ge", "Si", "Ge", "Ge", "Ge", "Ge", "Ge", "Si", "Ge", "Ge", "Ge", "Si", "Ge", "Si", "Ge", "Ge", "Ge", "Ge", "Ge", "Ge", "Si", "Ge", "Ge", "Ge", "Ge", "Ge", "Ge", "Si", "Si", "Si", "Si", "Ge", "Ge", "Ge", "Ge", "Si", "Ge", "Si", "Ge", "Ge", "Si", "Ge", "Ge", "Ge", "Ge", "Si", "Ge", "Ge", "Ge", "Ge", "Si", "Ge", "Si", "Si", "Si", "Ge", "Si", "Ge", "Ge", "Ge", "Ge", "Si", "Si", "Si", "Ge", "Ge", "Ge", "Si", "Si", "Si", "Ge", "Si", "Si", "Ge", "Si", "Si", "Ge", "Si", "Ge", "Ge", "Si", "Si", "Si", "Ge", "Ge", "Si", "Si", "Si", "Si", "Si", "Ge", "Si"], "positions_A": [[0.004, 7.813, 0.729], [1.932, 0.012, 2.1], [1.958, 1.933, 3.464], [0.029, 1.951, 4.878], [0.031, 7.808, 6.315], [1.959, 7.824, 7.73], [1.954, 1.929, 9.11], [0.004, 1.921, 10.552], [0.009, 3.941, 0.679], [1.981, 3.903, 2.1], [1.932, 5.903, 3.498], [0.005, 5.885, 4.9], [0.004, 3.944, 6.28], [1.95, 3.931, 7.73], [1.959, 5.909, 9.162], [0.009, 5.913, 10.557], [3.915, 7.809, 0.735], [5.905, 7.825, 2.079], [5.878, 1.929, 3.468], [3.888, 1.942, 4.877], [3.888, 7.835, 6.339], [5.877, 7.827, 7.725], [5.882, 1.955, 9.132], [3.914, 1.975, 10.551], [3.908, 3.945, 0.687], [5.855, 3.931, 2.077], [5.905, 5.909, 3.503], [3.914, 5.893, 4.9], [3.914, 3.918, 6.303], [5.886, 3.927, 7.724], [5.877, 5.882, 9.185], [3.909, 5.866, 10.557], [0.004, 7.813, 11.956], [1.932, 0.012, 13.326], [1.958, 1.933, 14.691], [0.029, 1.951, 16.104], [0.009, 3.941, 11.906], [1.981, 3.903, 13.327], [1.932, 5.903, 14.724], [0.005, 5.885, 16.127], [3.915, 7.809, 11.962], [5.905, 7.825, 13.305], [5.878, 1.929, 14.695], [3.888, 1.942, 16.104], [3.908, 3.945, 11.913], [5.855, 3.931, 13.303], [5.905, 5.909, 14.73], [3.914, 5.893, 16.127], [0.0, 7.836, 17.588], [1.976, 7.808, 18.939], [1.989, 1.974, 20.268], [7.806, 1.99, 21.654], [7.836, 0.0, 23.061], [1.977, 0.031, 24.468], [1.989, 1.977, 25.846], [0.031, 1.989, 27.225], [0.0, 3.918, 17.582], [1.973, 3.946, 18.886], [1.99, 5.862, 20.268], [0.031, 5.846, 21.654], [0.0, 3.918, 23.058], [1.974, 3.888, 24.409], [1.989, 5.86, 25.846], [7.805, 5.847, 27.225], [3.918, 0.0, 17.529], [5.86, 0.028, 18.939], [5.847, 1.974, 20.268], [3.946, 1.989, 21.653], [3.918, 0.0, 23.002], [5.859, 7.806, 24.468], [5.848, 1.976, 25.846], [3.89, 1.989, 27.223], [3.918, 3.918, 17.529], [5.863, 3.89, 18.886], [5.847, 5.862, 20.268], [3.89, 5.847, 21.653], [3.918, 3.918, 23.004], [5.862, 3.948, 24.409], [5.847, 5.859, 25.846], [3.946, 5.847, 27.223], [0.0, 7.836, 28.641], [1.976, 7.808, 29.992], [1.989, 1.974, 31.32], [7.806, 1.99, 32.707], [0.0, 3.918, 28.635], [1.973, 3.946, 29.939], [1.99, 5.862, 31.321], [0.031, 5.846, 32.707], [3.918, 0.0, 28.582], [5.86, 0.028, 29.992], [5.847, 1.974, 31.321], [3.946, 1.989, 32.706], [3.918, 3.918, 28.582], [5.863, 3.89, 29.939], [5.847, 5.862, 31.32], [3.89, 5.847, 32.706]]}, "superlattice_after_relaxing": {"cell_A": [[7.836, 0.0, 0.0], [0.0, 7.836, 0.0], [0.0, 0.0, 33.419]], "symbols": ["Si", "Si", "Si", "Ge", "Ge", "Si", "Ge", "Ge", "Ge", "Ge", "Ge", "Si", "Ge", "Ge", "Ge", "Si", "Ge", "Si", "Ge", "Ge", "Ge", "Ge", "Ge", "Ge", "Si", "Ge", "Ge", "Ge", "Ge", "Ge", "Ge", "Si", "Si", "Si", "Si", "Ge", "Ge", "Ge", "Ge", "Si", "Ge", "Si", "Ge", "Ge", "Si", "Ge", "Ge", "Ge", "Ge", "Si", "Ge", "Ge", "Ge", "Ge", "Si", "Ge", "Si", "Si", "Si", "Ge", "Si", "Ge", "Ge", "Ge", "Ge", "Si", "Si", "Si", "Ge", "Ge", "Ge", "Si", "Si", "Si", "Ge", "Si", "Si", "Ge", "Si", "Si", "Ge", "Si", "Ge", "Ge", "Si", "Si", "Si", "Ge", "Ge", "Si", "Si", "Si", "Si", "Si", "Ge", "Si"], "positions_A": [[0.005, 7.843, 0.716], [1.937, 0.029, 2.076], [1.963, 1.931, 3.462], [0.029, 1.949, 4.868], [0.032, 7.805, 6.308], [1.957, 7.821, 7.73], [1.954, 1.926, 9.113], [0.006, 1.917, 10.563], [0.003, 3.912, 0.683], [1.989, 3.887, 2.082], [1.936, 5.905, 3.466], [0.008, 5.887, 4.879], [0.005, 3.948, 6.271], [1.949, 3.932, 7.731], [1.958, 5.911, 9.169], [0.009, 5.916, 10.567], [3.914, 7.836, 0.689], [5.899, 7.828, 2.054], [5.873, 1.924, 3.459], [3.889, 1.938, 4.878], [3.886, 7.832, 6.338], [5.879, 7.824, 7.725], [5.883, 1.953, 9.138], [3.912, 1.971, 10.562], [3.915, 3.919, 0.656], [5.847, 3.928, 2.069], [5.901, 5.914, 3.486], [3.911, 5.895, 4.888], [3.914, 3.92, 6.299], [5.887, 3.93, 7.725], [5.878, 5.883, 9.194], [3.908, 5.868, 10.568], [0.005, 7.811, 11.975], [1.929, 0.008, 13.354], [1.955, 1.938, 14.704], [0.032, 1.981, 16.125], [0.012, 3.943, 11.911], [1.98, 3.907, 13.339], [1.93, 5.897, 14.759], [-0.006, 5.855, 16.165], [3.914, 7.807, 11.985], [5.908, 7.824, 13.331], [5.88, 1.94, 14.708], [3.885, 1.968, 16.114], [3.906, 3.946, 11.92], [5.855, 3.93, 13.302], [5.908, 5.896, 14.744], [3.925, 5.867, 16.155], [0.003, 7.816, 17.548], [1.959, 7.812, 18.938], [1.977, 1.979, 20.26], [7.802, 1.994, 21.655], [7.835, -0.001, 23.057], [1.979, 0.032, 24.466], [1.991, 1.98, 25.848], [0.031, 1.992, 27.231], [0.004, 3.935, 17.525], [1.964, 3.943, 18.863], [1.984, 5.858, 20.253], [0.031, 5.843, 21.649], [-0.001, 3.92, 23.057], [1.976, 3.887, 24.404], [1.99, 5.859, 25.847], [7.804, 5.844, 27.231], [3.914, 0.008, 17.567], [5.877, 0.027, 18.93], [5.858, 1.979, 20.249], [3.948, 1.991, 21.631], [3.919, 0.001, 22.989], [5.858, 7.805, 24.467], [5.847, 1.978, 25.848], [3.891, 1.996, 27.228], [3.914, 3.909, 17.521], [5.872, 3.891, 18.854], [5.853, 5.858, 20.252], [3.89, 5.845, 21.635], [3.919, 3.918, 22.992], [5.861, 3.949, 24.405], [5.845, 5.857, 25.848], [3.946, 5.841, 27.227], [-0.001, 7.836, 28.646], [1.986, 7.807, 29.986], [1.995, 1.961, 31.325], [7.81, 1.927, 32.705], [-0.001, 3.919, 28.65], [1.971, 3.949, 29.961], [1.993, 5.876, 31.334], [0.031, 5.91, 32.717], [3.919, -0.0, 28.572], [5.851, 0.029, 29.988], [5.841, 1.96, 31.335], [3.941, 1.98, 32.729], [3.919, 3.919, 28.602], [5.865, 3.89, 29.964], [5.844, 5.877, 31.334], [3.89, 5.857, 32.73]]}, "run_times": ["r²SCAN+rVV10 relaxation of a strained layer in VASP, 2 runs (32 atoms): 937 to 1,184 s each on 16 vCPUs (AMD EPYC).", "r²SCAN and HSE06 levels of a strained layer in VASP, 2 runs (32 atoms): 923 to 2,267 s each on 16 vCPUs (AMD EPYC, Intel Xeon).", "r²SCAN levels of a strained layer, without and with spin–orbit coupling, in VASP, 2 runs (32 atoms): 773 to 814 s each on 16 vCPUs (AMD EPYC, Intel Xeon).", "r²SCAN relaxation of the superlattice in VASP (96 atoms): 1,020 s on 60 vCPUs (Intel Xeon)."]}